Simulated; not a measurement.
{"material": "amorphous SiO₂/largely crystalline HfO₂ with an oxide layer of Tc", "family": "dipole layers between amorphous silica and largely crystalline hafnia", "design": {"dopant": "Tc", "codopant": null, "share": 50}, "added_cations_1e14_per_cm2": {"Tc": 7.26}, "method": "Learned potentials made this structure. NEP89 quenched the two films, and PET-MAD relaxed them, and then, with every mass set to 25 u, melted the middle of the stack at 5000 K, held it at 3200 K for 4.5 ps, cooled it to 1400 K in 9 ps and then to 100 K, and relaxed it. r²SCAN at 500 eV (PAW, Γ point, dipole correction) then relaxed it for up to 12 steps, towards 0.12 eV/Å. Atoms tagged 0 stayed where the potentials put them, and those tagged 2 moved as one body. The undoped stacks' and crystalline oxides' values were calculated beforehand in the DFT code, with the same PAW files. A threshold shift is the vacuum step of a blank, which is the same stack with a layer of HfO₂, less this stack's. In trials with Tc alone, no chain of bonds joined the silica to the hafnia in 8 of 11 cells. The shift of such a cell is that of two separate faces with the oxide between them, and not of a bonded gate stack.", "check_against_measurements": "This method missed its check: for six elements, differences between mean shifts were 0.32 V off, where 0.25 was allowed and predicting no change gives 0.44. That supports a large change's direction, and not its size. The other quantities are unchecked. No measured shift was compared for Tc.", "limits": "There is no silicon channel, gate metal or fixed charge, and the layer was put at the interface by hand. The potentials have no explicit long-range electrostatics. PET-MAD's energies favour large dipoles more than r²SCAN's do, so it probably exaggerates differences between layers. The slab's free faces can set its gap. The melt's height is fixed by an assumed volume for each oxide, which the added thickness mostly repeats.", "note": "This is one small glass. Its step scatters from glass to glass by 0.6 to 1.2 V, depending on the layer, so only the mean of many is a prediction. A state's shares are as the DFT code divides it among the atoms, and another division would give other shares.", "zero_of_the_shifts": "The blank only adds HfO₂ to HfO₂, which should shift nothing, yet its vacuum step lies 0.26 ± 0.05 V from that of the stack with no layer, for an unknown cause. So the zero of these shifts is unsure by about that much, and those from the blank were mostly more negative than the measured ones.", "r2SCAN": {"vacuum_step_hafnia_less_silica_eV": -0.814, "slab_gap_eV": 1.036, "highest_filled_state_shares": {"O": 0.94, "Si": 0.0, "Hf": 0.06, "Tc": 0.01}, "lowest_empty_state_shares": {"O": 0.49, "Si": 0.01, "Hf": 0.0, "Tc": 0.5}, "threshold_shift_V": 0.267, "largest_force_left_eV_per_angstrom": 0.081, "dopants": {"Tc": {"effective_coordination_number": 3.95, "oxygen_bond_angstrom": 1.719, "share_of_its_oxygens_on_Si": 0.12, "share_of_its_oxygens_on_Hf": 0.31}}, "Si_O_Si_bridges": 46, "oxygens_on_one_Si": 4, "O_O_bonds": 0}, "structure_from_the_learned_potentials": {"cell_angstrom": [10.5, 10.5, 32.0], "elements": "O O Si Si O O O O O Si O O O Si Si Si O O Si O Si O O Si O Si O Si O O O O O O O Si Si O Si O Si Si Si O O O Si Si O Si O O O O Si O O Si O O O O O O Si O O O O O Si O Hf O O O O Hf Hf Hf O O O O O Hf O Hf O Hf O O O O Hf Hf O O Hf O O O Hf Hf Hf O O O O Hf O O Hf O O Hf Hf O O O O O O O O Hf O Hf O O O O Hf O O O Hf Hf O Hf O O Hf O O O Tc O Tc Tc O Tc O O Tc O O O O O Tc Tc O O O O Tc O O O O O O O O O O O O O", "tags": "010111000101001111101011001110110110000000100001010000011011101101010011221212221111212121112222121211121222112221121122122111121112122122211212111111111111111111111111111111111111", "positions_angstrom": [[4.548, 9.423, 6.062], [9.812, 3.495, 9.133], [1.286, 8.733, 8.672], [0.539, 2.514, 9.546], [3.894, 1.593, 12.586], [4.182, 0.217, 10.113], [8.358, 1.677, 8.233], [8.595, 7.397, 7.526], [8.01, 4.345, 7.338], [4.436, 6.485, 10.049], [7.079, 8.586, 5.573], [0.278, 1.451, 10.72], [4.397, 6.359, 8.45], [4.321, 5.8, 6.953], [4.981, 9.525, 10.98], [3.178, 0.185, 12.998], [8.734, 8.736, 9.644], [8.093, 0.29, 16.369], [6.102, 5.171, 12.236], [0.946, 1.65, 8.215], [9.35, 7.391, 8.958], [2.76, 8.645, 7.984], [6.079, 1.601, 9.487], [4.017, 3.088, 13.182], [8.089, 6.135, 5.347], [7.242, 4.876, 5.993], [6.641, 9.647, 11.041], [4.458, 1.738, 9.52], [4.237, 9.579, 12.439], [6.336, 0.711, 5.091], [4.582, 8.057, 10.39], [3.11, 5.677, 10.542], [6.229, 2.314, 7.13], [10.126, 5.96, 12.363], [3.788, 2.951, 14.797], [0.662, 1.818, 6.604], [0.393, 9.435, 5.997], [3.767, 2.085, 8.065], [6.037, 2.273, 5.532], [2.039, 2.406, 6.028], [8.977, 3.139, 7.802], [6.831, 1.205, 8.131], [0.516, 10.435, 11.245], [0.237, 0.528, 5.698], [6.647, 10.227, 7.51], [4.456, 2.57, 5.392], [3.451, 2.866, 6.647], [8.208, 9.086, 11.153], [1.895, 8.942, 5.555], [2.901, 4.096, 10.842], [9.952, 2.892, 6.519], [6.951, 3.549, 5.021], [3.434, 4.455, 6.929], [9.718, 8.455, 5.404], [8.378, 7.651, 5.939], [2.842, 3.96, 12.467], [1.611, 3.589, 10.061], [3.227, 8.516, 6.41], [9.521, 9.932, 11.709], [4.096, 3.072, 10.373], [1.66, 10.489, 12.418], [3.613, 6.975, 6.083], [7.708, 5.051, 12.106], [5.643, 5.654, 10.756], [6.135, 9.835, 6.012], [8.939, 6.167, 9.956], [0.512, 7.299, 8.848], [5.862, 5.701, 16.056], [0.296, 9.447, 7.61], [5.799, 5.492, 6.387], [8.717, 6.201, 11.563], [1.214, 9.519, 10.079], [1.504, 0.117, 25.449], [5.339, 8.872, 24.97], [9.436, 10.3, 22.507], [0.136, 0.121, 26.922], [6.611, 7.017, 23.326], [9.341, 1.867, 26.55], [1.504, 7.118, 25.448], [9.341, 8.866, 26.552], [8.213, 5.948, 19.391], [2.037, 1.803, 16.512], [6.63, 0.262, 23.305], [1.36, 7.075, 23.336], [5.384, 7.12, 26.928], [2.5, 6.958, 21.604], [8.196, 0.117, 26.978], [7.801, 0.445, 21.493], [2.616, 1.867, 25.166], [10.439, 1.721, 22.81], [6.236, 8.327, 15.324], [2.445, 5.404, 17.03], [0.137, 7.12, 26.923], [8.196, 3.618, 26.976], [4.089, 8.866, 26.553], [6.753, 7.118, 25.454], [0.928, 3.602, 23.196], [0.089, 5.373, 24.965], [5.194, 1.909, 22.792], [7.864, 1.868, 25.166], [1.342, 0.127, 23.325], [0.598, 9.619, 18.615], [5.291, 5.378, 22.668], [1.504, 3.618, 25.449], [2.626, 0.295, 21.424], [8.196, 7.117, 26.979], [5.385, 0.119, 26.927], [7.865, 5.368, 25.165], [5.796, 0.338, 18.755], [2.397, 3.552, 21.52], [7.867, 8.867, 25.166], [5.385, 3.619, 26.928], [4.088, 5.367, 26.554], [4.553, 3.558, 21.098], [8.695, 5.088, 21.972], [4.089, 1.866, 26.555], [7.864, 6.821, 21.379], [6.14, 1.515, 21.025], [0.09, 8.872, 24.966], [5.338, 5.372, 24.971], [7.025, 8.892, 21.401], [0.136, 3.619, 26.921], [2.944, 3.618, 26.976], [3.016, 6.555, 19.551], [9.364, 7.345, 22.807], [5.123, 2.452, 19.52], [6.142, 5.926, 21.033], [6.754, 0.116, 25.455], [6.157, 3.627, 23.324], [3.218, 2.081, 22.64], [5.688, 6.384, 13.247], [2.944, 0.117, 26.977], [10.361, 5.468, 22.829], [0.089, 1.872, 24.964], [2.618, 8.868, 25.162], [5.291, 8.215, 18.051], [9.34, 5.367, 26.551], [6.752, 3.618, 25.454], [5.338, 1.873, 24.97], [0.192, 8.839, 22.87], [7.025, 3.271, 19.008], [2.943, 7.117, 26.976], [5.6, 8.859, 22.825], [2.616, 5.368, 25.164], [1.11, 5.429, 21.26], [7.702, 2.341, 14.584], [8.439, 4.315, 18.79], [9.765, 3.608, 19.535], [7.206, 0.787, 15.014], [3.081, 5.118, 18.542], [5.436, 3.811, 12.823], [5.391, 6.915, 14.992], [8.715, 2.128, 22.034], [3.484, 1.388, 19.936], [4.565, 9.653, 18.51], [0.608, 7.493, 14.642], [4.227, 7.488, 22.385], [9.504, 8.073, 20.327], [1.131, 1.793, 21.217], [8.787, 4.411, 17.156], [3.592, 1.514, 16.006], [9.51, 9.204, 18.989], [8.79, 8.462, 17.676], [8.735, 6.144, 14.88], [3.566, 10.218, 17.203], [3.677, 9.292, 19.958], [10.282, 6.091, 14.224], [3.747, 7.2, 15.191], [1.634, 8.861, 21.419], [2.18, 3.88, 19.357], [3.075, 0.292, 14.616], [4.268, 10.341, 22.454], [5.45, 0.823, 15.4], [3.285, 5.172, 22.46], [8.133, 7.67, 11.964], [7.503, 10.258, 13.701], [8.61, 0.118, 19.58], [4.486, 2.188, 17.357], [0.612, 4.76, 14.823], [4.68, 4.499, 18.436]]}, "structure_after_r2SCAN": {"cell_angstrom": [10.5, 10.5, 32.0], "elements": "O O Si Si O O O O O Si O O O Si Si Si O O Si O Si O O Si O Si O Si O O O O O O O Si Si O Si O Si Si Si O O O Si Si O Si O O O O Si O O Si O O O O O O Si O O O O O Si O Hf O O O O Hf Hf Hf O O O O O Hf O Hf O Hf O O O O Hf Hf O O Hf O O O Hf Hf Hf O O O O Hf O O Hf O O Hf Hf O O O O O O O O Hf O Hf O O O O Hf O O O Hf Hf O Hf O O Hf O O O Tc O Tc Tc O Tc O O Tc O O O O O Tc Tc O O O O Tc O O O O O O O O O O O O O", "tags": "010111000101001111101011001110110110000000100001010000011011101101010011221212221111212121112222121211121222112221121122122111121112122122211212111111111111111111111111111111111111", "positions_angstrom": [[4.548, 9.423, 6.062], [9.805, 3.492, 9.136], [1.286, 8.733, 8.672], [0.54, 2.52, 9.54], [3.874, 1.605, 12.571], [4.201, 0.226, 10.119], [8.358, 1.677, 8.233], [8.595, 7.397, 7.526], [8.01, 4.345, 7.338], [4.446, 6.497, 10.044], [7.079, 8.586, 5.573], [0.298, 1.461, 10.718], [4.397, 6.359, 8.45], [4.321, 5.8, 6.953], [4.992, 9.53, 10.988], [3.172, 0.192, 12.981], [8.734, 8.729, 9.644], [8.092, 0.693, 16.396], [6.101, 5.2, 12.226], [0.946, 1.65, 8.215], [9.348, 7.384, 8.957], [2.76, 8.645, 7.984], [6.085, 1.616, 9.485], [4.001, 3.107, 13.14], [8.089, 6.135, 5.347], [7.242, 4.876, 5.993], [6.652, 9.633, 11.063], [4.465, 1.747, 9.516], [4.256, 9.6, 12.45], [6.336, 0.711, 5.091], [4.577, 8.07, 10.391], [3.123, 5.692, 10.548], [6.229, 2.314, 7.13], [10.168, 5.905, 12.295], [3.793, 2.942, 14.764], [0.662, 1.818, 6.604], [0.393, 9.435, 5.997], [3.767, 2.085, 8.065], [6.037, 2.273, 5.532], [2.039, 2.406, 6.028], [8.977, 3.139, 7.802], [6.831, 1.205, 8.131], [0.52, 10.442, 11.233], [0.237, 0.528, 5.698], [6.647, 10.227, 7.51], [4.456, 2.57, 5.392], [3.451, 2.866, 6.647], [8.223, 9.081, 11.155], [1.895, 8.942, 5.555], [2.896, 4.109, 10.819], [9.952, 2.892, 6.519], [6.951, 3.549, 5.021], [3.434, 4.455, 6.929], [9.718, 8.455, 5.404], [8.378, 7.651, 5.939], [2.809, 3.961, 12.443], [1.617, 3.604, 10.025], [3.227, 8.516, 6.41], [9.529, 9.939, 11.693], [4.096, 3.084, 10.364], [1.667, 10.48, 12.398], [3.613, 6.975, 6.083], [7.707, 5.07, 12.126], [5.664, 5.674, 10.734], [6.135, 9.835, 6.012], [8.921, 6.16, 9.947], [0.512, 7.299, 8.848], [5.854, 5.843, 16.019], [0.296, 9.447, 7.61], [5.799, 5.492, 6.387], [8.732, 6.192, 11.558], [1.216, 9.524, 10.072], [1.648, -0.117, 25.317], [5.483, 8.637, 24.838], [9.64, 10.067, 22.306], [0.28, -0.114, 26.79], [6.786, 6.786, 23.191], [9.485, 1.632, 26.417], [1.648, 6.883, 25.316], [9.485, 8.631, 26.42], [8.35, 5.603, 19.187], [2.0, 1.866, 16.468], [6.801, 0.02, 23.172], [1.523, 6.839, 23.204], [5.528, 6.886, 26.796], [2.665, 6.718, 21.481], [8.34, -0.118, 26.845], [7.959, 0.208, 21.377], [2.76, 1.633, 25.033], [10.588, 1.502, 22.677], [6.652, 8.335, 15.139], [2.872, 5.303, 16.857], [0.281, 6.885, 26.79], [8.34, 3.383, 26.844], [4.233, 8.631, 26.421], [6.897, 6.883, 25.322], [1.091, 3.379, 23.053], [0.233, 5.138, 24.832], [5.363, 1.686, 22.674], [8.008, 1.633, 25.034], [1.52, -0.085, 23.19], [0.667, 9.453, 18.382], [5.461, 5.138, 22.529], [1.648, 3.383, 25.316], [2.785, 0.089, 21.325], [8.34, 6.882, 26.846], [5.529, -0.116, 26.794], [8.009, 5.134, 25.033], [5.842, 0.218, 18.517], [2.573, 3.304, 21.368], [8.011, 8.632, 25.034], [5.529, 3.384, 26.796], [4.232, 5.132, 26.422], [4.782, 3.36, 21.046], [8.854, 4.871, 21.822], [4.233, 1.631, 26.423], [8.031, 6.577, 21.154], [6.287, 1.259, 20.883], [0.234, 8.637, 24.833], [5.482, 5.137, 24.838], [7.185, 8.661, 21.263], [0.28, 3.384, 26.788], [3.088, 3.384, 26.844], [3.248, 6.438, 19.417], [9.577, 7.148, 22.509], [5.308, 2.298, 19.451], [6.289, 5.722, 20.882], [6.898, -0.118, 25.322], [6.344, 3.393, 23.204], [3.387, 1.866, 22.533], [5.656, 6.422, 13.214], [3.088, -0.118, 26.844], [10.526, 5.24, 22.671], [0.233, 1.638, 24.831], [2.762, 8.633, 25.03], [5.251, 8.142, 17.728], [9.484, 5.132, 26.418], [6.896, 3.383, 25.322], [5.482, 1.638, 24.838], [0.385, 8.622, 22.746], [7.228, 2.936, 18.824], [3.087, 6.882, 26.843], [5.774, 8.612, 22.69], [2.76, 5.133, 25.032], [1.283, 5.193, 21.103], [7.353, 2.71, 14.688], [8.628, 3.992, 18.571], [9.973, 3.322, 19.314], [7.151, 1.075, 15.043], [3.4, 5.013, 18.414], [5.401, 3.846, 12.781], [5.546, 7.09, 14.936], [8.851, 1.896, 21.941], [3.619, 1.31, 19.891], [4.584, 9.574, 18.283], [1.089, 7.151, 14.488], [4.393, 7.258, 22.238], [9.509, 7.805, 19.914], [1.285, 1.587, 21.091], [8.946, 4.101, 16.933], [3.546, 1.537, 15.96], [9.564, 9.065, 18.712], [8.804, 8.535, 17.324], [9.053, 6.209, 14.921], [3.509, 10.236, 17.077], [3.771, 9.192, 19.756], [10.506, 5.92, 14.134], [3.99, 7.678, 15.167], [1.802, 8.632, 21.284], [2.46, 3.781, 19.181], [3.015, 0.335, 14.594], [4.437, 10.11, 22.31], [5.408, 0.783, 15.365], [3.449, 4.945, 22.311], [8.184, 7.671, 11.975], [7.634, 10.662, 13.701], [8.721, -0.054, 19.436], [4.45, 2.168, 17.309], [0.647, 4.452, 14.636], [5.005, 4.412, 18.436]]}, "run_times": ["melt and quench of 2 cells with the learned potential PET-MAD, 64 runs (180 atoms): 2,883 to 8,793 s each on 4 vCPUs (AMD EPYC, Intel Xeon).", "r²SCAN relaxation, 114 runs (180 atoms): 167 to 1,161 s each on 16 vCPUs (AMD EPYC, Intel Xeon).", "HSE06 single point, 4 runs (180 atoms): 916 to 1,909 s each on 16 vCPUs (AMD EPYC, Intel Xeon).", "r²SCAN relaxation (180 atoms): 895 s on 16 vCPUs (AMD EPYC)."]}